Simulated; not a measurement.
{"film": "amorphous In–Ga–Zn oxide (In:Ga:Zn = 3:2:1)", "defect": "an oxygen vacancy", "method": "Plane-wave PAW DFT in VASP 6.6.1, with the potentials In_d, Ga_d_GW, Zn, O and H, at 450 eV, in a periodic amorphous cell of about 72 metal atoms, made self-consistent at the one k-point (¼, ¼, ¼). Each run begins with a rough one in PBEsol, which in a charged cell gives a BRMIX warning, as it starts from neutral atoms. Every run is a single point at a structure that r²SCAN relaxed in our DFT code, in a cell that a learned potential had quenched. A defect's structure is a minimum from a search about one site. It needn't be the lowest there, nor its charge the stable one. The cell has one defect for about 100 O, and a uniform background cancels any charge. Its O are matched to the perfect film's by the least movement, which also names any vacant site, and a distance from the defect is from the nearest of that site and its H. r²SCAN and LAK are meta-GGAs, and HSE06 is a screened hybrid. A shift is a core electron's binding energy, as XPS sees it, less its element's mean in the perfect cell. An initial-state shift has no hole, and is that of the depth of r²SCAN's 1s level, for the metals too. A shift with the hole comes from the cost in total energy of taking an electron from one atom's O 1s, In 3d, Ga 2p or Zn 2p shell and out of the cell, while the valence electrons relax, without spin, and the atoms and the other core electrons are held. That cost less the 1s level's depth is set against its mean over eight O, or two atoms of that metal, drawn at random from the perfect cell, and the difference is added to the initial-state shift. A defect's cell is aligned with the perfect one on the levels of the half of the atoms that lie furthest from the defect. The atoms described are any hydroxyl's O, the nearest metal to any H on metal and, where electrons are trapped, the nearby metal or pair of metals whose spheres gain most s electrons in r²SCAN. Beside an H, those must also match the metals that hold the electrons in our DFT code. If that leaves no O or no metal, the most changed one is added, which is that within 4 Å whose 1s level the defect moves most, up or down. In, Ga and Zn count as bonded to O within 2.65, 2.35 and 2.5 Å, and to H within 2.45, 2.2 and 2.25, and H to O within 1.3.", "film's_making": "The film is modelled by 8 cubic, periodic and stoichiometric cells of 174 atoms, with no surface and no hydrogen of their own. A learned potential cooled each from a melt, at 10 K/ps from 1,900 to 700 K, at no pressure. r²SCAN relaxed the cells to zero pressure, though a cube keeps a shear stress of about 1 GPa, and aged them: it put a vacancy (neutral, and +2) or a proton at each O, or a hydride beside each metal atom, relaxed, undid that and relaxed again, and kept any form that was over 0.04 eV lower with no O–O or metal–metal bond. A wider search can still find lower ones. A sputtered or ALD film isn't made so, and its structure may differ.", "known_errors": "An initial-state shift can have the wrong sign beside a defect: in our first 450 or so defects, r²SCAN's hole added 0.4 to 1.0 eV at a hydroxyl, and took 0.3 to 1.0 eV from a metal with trapped electrons, 0.2 ± 0.1 from a hydride's metal and 0.1 ± 0.2 from an O beside a vacancy. Beside a charged defect that was alone, with no free carriers, the shifts would be roughly 0.2 eV higher for each positive charge and lower for each negative one, which can be 100% of them, and that isn't added. The few drawn atoms leave the zero of the shifts with a hole unsure by about 0.04 eV, or 8% of a shift of 0.5 eV. In five defects' cells, a cutoff of 600 eV or four k-points moved r²SCAN's shifts by at most 0.01 eV, or 2% of their mean size. Between gases, such shifts were within about 5% of those of PySCF with all electrons, though each metal had only two or three gases. No larger cell was tried, and no second code has repeated a film.", "lab_check": "Against hydroxyls' measured O 1s shifts in eight crystalline hydroxides and oxyhydroxides, r²SCAN's were 14% (0.16 eV) off on average, mostly too small, which passes our bar of 25%. LAK's and HSE06's were 12% off. In amorphous InGaZnO₄, ZnGa₂O₄ and ZnAl₂O₄, seven separations of O 1s from a metal's line, less the same in that metal's own oxide, were 92% (0.23 eV) off in r²SCAN, which misses that bar, though the sources themselves scatter by 0.1 to 0.3 eV. The shifts of metal–metal bonds in GaSe and InSe had the right sign and were 33% too small, but are too few for a test. No shift at a vacancy or a hydride was checked.", "series": "XPS shifts: oxygen vacancies in amorphous In–Ga–Zn oxide (In:Ga:Zn = 3:2:1)", "cell": {"name": "cell 4, site 122", "atoms_with_no_defect": "In36 Ga24 Zn12 O102", "side_Å": 13.03, "film's_density_g/cm³": 6.15}, "charge": "+2", "metals_about_the_vacant_site_in_the_perfect_film": "In3Ga", "atoms_within_4_Å_of_the_defect_or_described_below,_by_their_numbers_in_this_cell,_xyz_in_Å": "the vacant site: 0.00 0.00 0.00; In 35: -0.27 1.20 -1.92; In 12: -1.55 -1.71 -0.52; O 139: 0.69 -1.92 -1.26; Ga 46: 2.01 -1.33 -0.09; In 19: -1.59 1.15 1.51; O 149: 1.40 -1.45 1.60; O 171: -1.69 -0.22 -2.00; O 99: -1.89 2.17 -0.38; O 145: -2.95 -0.26 0.34; O 131: 2.96 0.19 -0.42; O 147: 1.07 2.56 -1.13; O 80: -0.72 0.03 2.99; O 88: -1.06 -2.77 1.12; O 91: -0.16 2.48 1.99; O 126: 2.21 1.02 2.45; O 135: 1.39 0.59 -3.31; Ga 58: -3.44 1.20 -0.82; In 14: 2.84 1.62 -1.86; Ga 47: 2.47 -0.77 2.97", "atoms": [{"line": "O 1s of atom 171", "is": "the most changed O within 4 Å", "neighbours_(and_how_many_O_each_metal_has)": "In at 2.01 Å (5 O), In at 2.11 Å (5 O), In at 2.19 Å (5 O)", "from_the_defect_Å": 2.63, "in_the_perfect_film": "Ga at 2.09 Å (5 O), In at 2.12 Å (5 O), In at 2.13 Å (6 O), In at 2.24 Å (6 O)", "moved_from_there_Å": 0.35, "initial-state_shift_in_r²SCAN_eV": 0.52, "of_which_the_change_from_the_perfect_film_eV": 0.59, "shift_with_the_hole_eV": {"r²SCAN": 0.29, "LAK": 0.28, "HSE06": 0.34}}, {"line": "In 3d of atom 35", "is": "the most changed metal within 4 Å", "neighbours": "O at 2.01, 2.05, 2.07, 2.25 and 2.44 Å; nearest metal In at 3.06 Å", "from_the_defect_Å": 2.28, "in_the_perfect_film": "O at 2.09, 2.12, 2.13, 2.16, 2.32 and 2.36 Å; nearest metal In at 3.12 Å", "moved_from_there_Å": 0.18, "initial-state_shift_in_r²SCAN_eV": 0.57, "of_which_the_change_from_the_perfect_film_eV": 0.62, "shift_with_the_hole_eV": {"r²SCAN": 0.51, "LAK": 0.5, "HSE06": 0.57}}], "other_atoms_within_4_Å": {"columns": "the atom (and its neighbours), its distance from the defect in Å, its initial-state shift in r²SCAN, and the change in that from the perfect film, in eV", "rows": ["In 12 (5 O, was 6 O) 2.37 0.36 0.57", "O 139 (InGa2, was In2Ga2) 2.40 0.83 0.49", "Ga 46 (4 O, was 5 O) 2.42 0.02 0.04", "In 19 (5 O, was 6 O) 2.48 -0.20 0.49", "O 149 (InGa2) 2.58 -0.30 -0.26", "O 99 (In3Ga) 2.91 0.51 0.45", "O 145 (In3Ga) 2.98 0.72 0.55", "O 131 (In2Ga) 3.00 -0.17 0.14", "O 147 (In4) 3.00 0.31 0.37", "O 80 (In2Ga) 3.08 -0.62 0.00", "O 88 (In2Ga) 3.17 -0.34 0.29", "O 91 (In3) 3.18 -1.01 0.15", "O 126 (InGa2) 3.45 -1.07 -0.48", "O 135 (In3Ga) 3.64 0.55 0.18", "Ga 58 (4 O, was 5 O) 3.74 0.38 0.34", "In 14 (5 O) 3.76 -0.07 0.04", "Ga 47 (5 O, was 4 O) 3.94 -0.37 -0.19"]}, "initial-state_shifts_in_r²SCAN_of_the_cell's_101_O": {"mean_change_from_the_perfect_film_of_the_12_within_4_Å_eV": 0.21, "greatest_eV": {"here": 0.84, "at_the_same_sites_in_the_perfect_film": 0.91}, "number_over_+0.8_eV": {"here": 2, "at_the_same_sites_in_the_perfect_film": 1}}, "rough_addition_to_the_shifts_beside_the_defect_if_it_were_alone,_with_no_background_or_free_carriers,_as_a_point_charge_in_the_film's_calculated_static_permittivity_eV": 0.37, "mean_seconds_for_one_hole_on_16_vCPUs,_with_the_last_two_starting_from_r²SCAN's_orbitals": {"the start in PBEsol": 297, "r²SCAN": 498, "LAK": 681, "HSE06": 3297}, "run_times": ["r²SCAN ground state, with core levels and field gradients, in VASP, 2 runs (173 to 174 atoms): 548 to 653 s each on 16 vCPUs (AMD EPYC).", "single points with a core hole in r²SCAN, then LAK, then HSE06, in VASP, 2 runs (173 atoms): 3,180 to 6,369 s each on 16 vCPUs (AMD EPYC, Intel Xeon).", "LAK ground state, with core levels and field gradients, in VASP (173 atoms): 762 s on 16 vCPUs (AMD EPYC).", "HSE06 ground state, with core levels and field gradients, in VASP (173 atoms): 4,651 s on 16 vCPUs (AMD EPYC)."]}